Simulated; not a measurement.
{"formula": "TiFeAs", "space_group": "P-62m", "property": "magnetic ordering temperature, exchange couplings and magnons", "method": {"name": "r²SCAN linear response, with a classical Monte Carlo", "program": "The DFT code and UppASD 6.0.2"}, "notes": ["The spins are turned slightly, with all the electrons free to relax, and the energy is mapped on E = −Σ J e·e over pairs of unit vectors, so a positive J favours parallel spins.", "The model leaves out anisotropy, which can hold a collinear order against a small gain.", "The Curie–Weiss temperature is much rougher than an ordering temperature, and can have the wrong sign where couplings compete.", "A coupling's neighbours are the number of such pairs that an atom of its first site has, on average.", "The remaining notes are on the crystal's structure and ground state.", "r²SCAN puts the magnetic metals Cr, Fe and Co too low in energy beside many of their compounds, so one that has been made can seem unstable, most of all where that element is among its competing phases.", "r²SCAN can give a metal moments that are too large, or that the real one lacks, and can choose the wrong order."], "caution": "Some of these results are doubtful; see the notes after them.", "structure": {"cell": {"a": 6.434, "c": 3.493}, "sites": [["Ti", "3f", 0.4066, 0, 0], ["Fe", "3g", 0.7438, 0, 0.5], ["As", "1a", 0, 0, 0], ["As", "2d", "1/3", "2/3", 0.5]], "relaxed_in": "r²SCAN", "starting_structure": "a calculated one from the Materials Project"}, "values": {"neel_temperature_K": null, "mean_field_temperature_K": null, "curie_weiss_temperature_K": -136, "model_keeps_the_order": false, "magnon_bandwidth_meV": null, "mean_spins_with_what_they_induce_μB": {"Fe": 1.81}, "chief_couplings": [{"pair": "Fe–Fe", "distance_Å": 2.85, "neighbours": 0.667, "spins": "parallel", "J_meV": 27.5}, {"pair": "Fe–Fe", "distance_Å": 2.85, "neighbours": 1.33, "spins": "parallel", "J_meV": 8.3}, {"pair": "Fe–Fe", "distance_Å": 3.49, "neighbours": 2, "spins": "parallel", "J_meV": 14.7}, {"pair": "Fe–Fe", "distance_Å": 4.21, "neighbours": 1.33, "spins": "opposed", "J_meV": -11.3}, {"pair": "Fe–Fe", "distance_Å": 4.21, "neighbours": 1.33, "spins": "opposed", "J_meV": -7.3}, {"pair": "Fe–Fe", "distance_Å": 4.21, "neighbours": 1.33, "spins": "parallel", "J_meV": -1.5}, {"pair": "Fe–Fe", "distance_Å": 4.51, "neighbours": 1.33, "spins": "parallel", "J_meV": 8.2}, {"pair": "Fe–Fe", "distance_Å": 4.51, "neighbours": 2.67, "spins": "parallel", "J_meV": 3.1}, {"pair": "Fe–Fe", "distance_Å": 5.47, "neighbours": 8, "spins": "67% opposed", "J_meV": -11.2}, {"pair": "Fe–Fe", "distance_Å": 6.43, "neighbours": 1.33, "spins": "parallel", "J_meV": 2.8}, {"pair": "Fe–Fe", "distance_Å": 6.43, "neighbours": 2, "spins": "67% opposed", "J_meV": -1.2}, {"pair": "Fe–Fe", "distance_Å": 6.43, "neighbours": 2.67, "spins": "opposed", "J_meV": 1.0}, {"pair": "Fe–Fe", "distance_Å": 7.32, "neighbours": 1.33, "spins": "parallel", "J_meV": 2.8}, {"pair": "Fe–Fe", "distance_Å": 7.32, "neighbours": 2.67, "spins": "opposed", "J_meV": 2.1}, {"pair": "Fe–Fe", "distance_Å": 7.32, "neighbours": 8, "spins": "67% opposed", "J_meV": -2.0}]}, "ground_state": {"method": "r²SCAN", "program": "dft", "energy_above_hull_meV_per_atom": 28, "magnetic_order": "antiferromagnetic"}, "notes_on_the_results": {"notes": ["In this calculation it is a metal. The moment on Ti (0.20 μB) counts as induced, and not as a spin. Induced moments are by Hirshfeld's partitioning.", "All of one atom's couplings add up to: Fe +126 meV. In such a sum each counts as positive where it favours this order. The model fades them out between 12 and 24 Å, and each sum is of the faded ones, though the chief couplings are given whole. Pairs that the crystal's symmetry relates have different couplings in this order, which no Heisenberg model on a rigid lattice would give. One cause may be that the order strains the cell, so that the pairs' lengths differ from those listed by up to 0.04 Å. The couplings are therefore averaged, and then add up to: Fe +110 meV. In the model, parallel spins lie 72 meV per spin above this order, with the structure held.", "Cooled in UppASD, the model ends in a spiral or canted state, 8.4 meV per spin below this order. That gain is 13.3% of the cooled state's energy. In that state the Fe–Fe pairs at 5.47 Å that are parallel in this order have a mean cosine of −0.50, and the Fe–Fe pairs at 5.47 Å that are opposed in this order have a mean cosine of −0.50. That is for the averaged couplings. With those that were calculated, a small turn lowers this order's energy.", "In a classical Monte Carlo (UppASD) the cooled state orders at 322 K, against 489 K in mean field. Since that state isn't the collinear order that was calculated, neither of its temperatures is given as a value. Couplings from small turns may not hold so far from the calculated order, so they suggest only that turning some spins would lower it.", "The response is on a k-mesh of 384 points, with a smearing of 0.1 eV.", "A metal's distant couplings converge slowly. In our test on 142 metals of up to 16 atoms, by the force theorem, a k-mesh 1.5 times as fine, with the couplings faded out by 36 Å, changed the mean-field temperature by a median 1%. It changed those stiffnesses and magnon speeds that we would give as values by a median 3%, and one in ten by over 14%, and it reversed the order's stability against small turns in 9 of the metals.", "The remaining notes are on the crystal's structure and ground state.", "A non-collinear magnetic order, of which none was calculated, is likely to be lower.", "In its magnetic order, a distortion shifts atoms by up to 0.02 Å, which is averaged out in the structure that is given."]}, "run_times": {"this_property": ["r²SCAN single point (18 atoms, 60 k-points, spin-polarised, light settings): 60 s on 4 vCPUs (AMD EPYC).", "r²SCAN single point with exchange couplings (18 atoms, 384 k-points, spin-polarised): 25 min on 16 vCPUs (Intel Xeon).", "UppASD, classical Heisenberg Monte Carlo temperature scan with the model's ground state (6 spins and 4,154 couplings per cell, supercells of some thousands of spins): 7.2 min on 4 vCPUs (AMD EPYC).", "Together these used 7.3 vCPU-hours."]}}